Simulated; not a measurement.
{"formula": "BiTa7O19", "space_group": "P-6c2", "property": "Seebeck coefficient against doping and temperature", "of": {"carriers": "electrons"}, "method": {"name": "Boltzmann equation at a constant relaxation time, on r²SCAN's bands with spin–orbit coupling", "program": "The DFT code and BoltzTraP2 26.3.1", "known_error": "In our only tests with gaps over 1 eV in r²SCAN, on three oxides and TiCoSb, whose gaps reach 2.2 eV, it fell short of all 14 measured coefficients, typically by a third. Our checks add no k-points between the lines that a note describes, so a value can occasionally be off by several times what they show, above all where many bands cross near an edge, as in a supercell."}, "notes": ["Each mass is that of one parabolic band with as many electrons and the same conductivity or Seebeck coefficient.", "The values without an axis are for grains of all orientations side by side.", "While one sign of carrier conducts, the coefficient depends on how the relaxation time changes with energy, and not on its length. The second set of values has scattering in proportion to the density of states, which in doped crystals missed measurements by more, nearly always falling short, and sometimes had the wrong sign.", "The highest power factor is sought among the dopings of 10¹⁷ to 10²¹ per cm³ that give the coefficient the carriers' own sign, and leave the Fermi level within 0.5 eV of the gap.", "Doping only moves the Fermi level in the static crystal's bands, which is crude at 10²¹ per cm³. Phonon drag and polarons are left out, and whether the crystal can be so doped or so heated isn't calculated.", "The remaining notes are on the crystal's structure and ground state.", "With spin–orbit coupling a gap in r²SCAN is usually too narrow, so it needn't be nearer the real one than the gap without."], "caution": "Some of these results are doubtful; see the notes after them.", "structure": {"cell": {"a": 6.226, "c": 20.055}, "sites": [["Bi", "2a", 0, 0, 0], ["Ta", "2c", "1/3", "2/3", 0], ["Ta", "12l", 0.0266, 0.3341, 0.1564], ["O", "4g", 0, 0, 0.134], ["O", "4h", "1/3", "2/3", 0.1669], ["O", "6k", 0.0437, 0.2922, 0.25], ["O", "12l", 0.0991, 0.3832, 0.0571], ["O", "12l", 0.4209, 0.0875, 0.6537]], "relaxed_in": "r²SCAN", "starting_structure": "a measured one from the Crystallography Open Database"}, "values": {"net_doping_per_cm3": [1e+18, 1e+19, 1e+20, 1e+21], "seebeck_coefficient_microvolt_per_K": {"300 K": [-646, -448, -250, -60], "600 K": [-714, -515, -318, -129], "900 K": [-765, -566, -369, -182]}, "seebeck_coefficient_with_scattering_by_density_of_states_microvolt_per_K": {"300 K": [-619, -420, -222, -48], "600 K": [-704, -506, -309, -132], "900 K": [-760, -562, -365, -180]}, "seebeck_coefficient_by_axis_microvolt_per_K": {"a": {"300 K": [-658, -460, -262, -69], "600 K": [-722, -524, -326, -136], "900 K": [-769, -571, -373, -183]}, "c": {"300 K": [null, null, null, null], "600 K": [null, null, null, null], "900 K": [null, null, null, null]}}, "conductivity_over_relaxation_time_1e18_per_ohm_m_s": {"300 K": [null, null, null, null], "600 K": [null, null, null, null], "900 K": [null, null, null, null]}, "conductivity_over_relaxation_time_by_axis_1e18_per_ohm_m_s": {"a": {"300 K": [0.0035, 0.035, 0.34, 2.2], "600 K": [0.0021, 0.021, 0.21, 1.6], "900 K": [0.0017, 0.017, 0.17, 1.5]}, "c": {"300 K": [null, null, null, null], "600 K": [null, null, null, null], "900 K": [null, null, null, null]}}, "fermi_level_above_the_conduction_band_bottom_eV": {"300 K": [-0.15, -0.09, -0.03, 0.05], "600 K": [-0.35, -0.23, -0.11, 0.03], "900 K": [-0.56, -0.38, -0.21, 0.0]}, "conductivity_mass_in_electron_masses": {"300 K": [null, null, null, null], "600 K": [null, null, null, null], "900 K": [null, null, null, null]}, "seebeck_mass_in_electron_masses": {"300 K": [3.3, 3.3, 3.2, 2.0], "600 K": [2.8, 2.8, 2.7, 2.5], "900 K": [2.7, 2.7, 2.7, 2.7]}, "highest_power_factor_over_relaxation_time_1e10_W_per_m_K2_s": {"300 K": null, "600 K": null, "900 K": null}, "doping_at_that_power_factor_per_cm3": {"300 K": null, "600 K": null, "900 K": null}, "seebeck_coefficient_at_that_power_factor_microvolt_per_K": {"300 K": null, "600 K": null, "900 K": null}, "gap_of_these_bands_eV": 3.25}, "ground_state": {"method": "r²SCAN", "program": "dft", "energy_above_hull_meV_per_atom": 0, "magnetic_order": "none"}, "notes_on_the_results": {"notes": ["The electrons are so heavy that they may hop rather than move in bands, which the calculation assumes.", "The bands have a gap of 3.25 eV, against a gap of 3.57 eV without spin–orbit coupling.", "The sums count the calculated bands' states within 1.2 eV of the band edges, with BoltzTraP2's limit on the Fermi function's argument (fd._FD_XMAX) set to 60. For the second set, our script finds the mean squared velocity at each energy in bins of 0.005 meV, on up to eight randomly shifted k-meshes.", "BoltzTraP2 interpolated the bands from 99 k-points that symmetry leaves distinct, and misses further points near the edges by about 2 meV. The crystal's lattice planes lie up to 20.1 Å apart, so each k-point near a band edge was put on a line of 16 across the zone, at right angles to those planes. As a check, the sums were repeated with lines of half as many, and with a Fourier series that is smoother from one line to the next, each time with other random shifts. That changes the given tables of Seebeck coefficients and conductivities by 5% or less, with a coefficient's size taken as at least 86 μV/K and at most 500. Any that it changes by over 5%, or doesn't give, is null, as is an axis's coefficient wherever its conductivity is. So is any mass or power factor that rests on one, or itself changes by over 10%, or whose best doping isn't settled.", "The remaining notes are on the crystal's structure and ground state.", "The ground state's band edges weren't searched for again with spin–orbit coupling, so its gap with that may be too wide.", "Without spin–orbit coupling, a wide gap in r²SCAN of an oxide of Bi is typically within about 10% of the measured edge of absorption."]}, "run_times": {"this_property": ["r²SCAN+SOC single point with band energies, 2 runs (54 atoms, 32 k-points): 2.1 min (bands at 14 k-points) and 3.3 min (bands at 38 k-points) on 16 vCPUs (AMD EPYC).", "r²SCAN+SOC single point with band energies (54 atoms, 32 k-points, bands at 77 k-points): 8.1 min on 16 vCPUs (Intel Xeon).", "BoltzTraP2, band interpolation and Boltzmann transport, 3 runs (54 atoms, 70 bands): from 33 s (55 irreducible k-points) to 72 s (99 irreducible k-points) on 4 vCPUs (AMD EPYC), summing to 2.6 min.", "Together these used 3.8 vCPU-hours."]}}